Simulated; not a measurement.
{"formula": "Na6CoCl8", "space_group": "R-3m", "property": "relaxed structure and formation energy", "method": {"name": "r²SCAN+U (U = 2.3 eV on Co)", "program": "dft", "known_error": "On oxides and halides with a U in our tests, it missed measured formation enthalpies by 0.03 eV per atom and volumes by 1% on average. Its competing phases and elements may have used any of our builds. Put on one zero, their energies agreed within 0.13 meV per atom in nine of ten, but about one magnetic run in fifty ended in another state."}, "notes": ["A learned potential took the relaxation's first steps, and DFT finished it. No distortion of lower symmetry was looked for, except any that an order of spins or orbitals brings, so the crystal may be unstable against one.", "The hull is built from a list of measured and predicted phases of these elements, in the same method. Most of those were relaxed by a learned potential and then loosely by DFT, which in a few left the potential's cell as it was.", "The energies of the metals with a U, and of O₂, F₂ and Cl₂, each have a shift that is fitted to measured formation enthalpies.", "A label such as Na1 counts that element's sites, in the structure's order.", "The formation energy is relative to bcc Na, Co's fitted energy and Cl₂'s fitted energy.", "Our list of phases has no other structure of this formula, so none was compared.", "Its gap is called direct or indirect in the zone of the magnetic cell, which is twice as large as the crystal's primitive cell and folds its bands.", "In our tests on five chlorides and bromides, the gap in r²SCAN with a U was up to 1.5 eV too narrow.", "r²SCAN+U can choose the wrong magnetic order, or give one to a crystal that really has none.", "With a U, an order of the d orbitals can distort a crystal far more than it really does."], "caution": "Some of these results are doubtful; see the notes after them.", "values": {"formation_energy_eV_per_atom": -1.881, "energy_above_hull_meV_per_atom": 2, "band_gap_eV": 3.54, "gap_is_direct": true, "least_direct_gap_eV": 3.54, "density_g_per_cm3": 2.32, "volume_Å3_per_atom": 22.94, "magnetic_order": "antiferromagnetic", "kind_of_order_is_decided_in_this_method": false, "net_moment_μB_per_formula_unit": 0.0, "dimensions_of_bonding": 3, "is_polar": false, "nearest_neighbours_Å": {"Co–Cl": 2.49, "Na–Cl": 2.78}, "neighbours": {"Na1": "6 Cl (2 at 2.78 and 4 at 2.80 Å) [NaCl₆ octahedron, angles 78 to 102°]", "Na2": "6 Cl (2 at 2.78 and 4 at 2.79 Å) [NaCl₆ octahedron, angles 78 to 102°]", "Co": "6 Cl at 2.49 Å [CoCl₆ octahedron]", "Cl1": "6 Na at 2.78 Å", "Cl2": "1 Co at 2.49 Å and 4 Na (2 at 2.79 and 2 at 2.80 Å)"}, "shortest_distances_of_other_pairs_Å": {"Na–Na": 3.93, "Na–Co": 3.93}, "lowest_mixture_of_other_formulas": [{"formula": "NaCl", "space_group": "Fm-3m", "share_of_atoms": 0.8, "formation_energy_eV_per_atom": -2.086, "structure_is_from": "the Materials Project"}, {"formula": "CoCl2", "space_group": "R-3m", "share_of_atoms": 0.2, "formation_energy_eV_per_atom": -1.074, "structure_is_from": "the Materials Project"}], "energy_above_that_mixture_meV_per_atom": 2}, "structure": {"cell": {"a": 7.878, "c": 19.206}, "sites": [["Na", "9d", 0.5, 0, 0.5], ["Na", "9e", 0.5, 0, 0], ["Co", "3a", 0, 0, 0], ["Cl", "6c", 0, 0, 0.2499], ["Cl", "18h", 0.1497, 0.8503, 0.0745]], "relaxed_in": "r²SCAN+U (U = 2.3 eV on Co)", "before_relaxation": {"source": "a calculated one, made by putting other elements into a structure from the Materials Project or the Crystallography Open Database and relaxing it with the learned potential PET-OMat", "space_group": "Fm-3m", "cell": {"a": 11.284}, "sites": [["Na", "24d", 0, 0.25, 0.25], ["Co", "4a", 0, 0, 0], ["Cl", "8c", 0.25, 0.25, 0.25], ["Cl", "24e", 0.2206, 0, 0]]}}, "notes_on_the_results": {"notes": ["The crystal's structure is within 0.1 Å of space group Fm-3m.", "The crystal's relaxation began in space group Fm-3m with 15 atoms in the primitive cell, and didn't keep that symmetry.", "Through its 6 Cl, each Na shares edges with 8 Na and 2 Co, and corners with 6 Na (Na–Cl–Na 168 to 180°). Through its 6 Cl, Co shares edges with 12 Na.", "The magnetic order is undecided, since the lowest states are too close to rank with confidence. The spins lie 7.9 Å or more apart and hardly couple, so they would be paramagnetic at all but the lowest temperatures.", "Occupations of the d shells' natural orbitals, out of 1 for each spin, with U = 2.3 eV on Co: Co, majority 1.00 × 5 and minority 1.00 × 2, 0.12 × 2, 0.03.", "The electrons with a U may settle in several states, and this is the lowest that a search found in this cell. The orbitals with a U have less symmetry than the starting structure, and the atoms were free to follow."]}, "run_times": {"relaxation_and_ground_state": ["r²SCAN+U single point, 4 runs (15 atoms, 3×3×3 k-mesh, spin-polarised): 27 to 39 s each on 4 vCPUs (Intel Xeon), summing to 2.1 min.", "r²SCAN+U search for the lowest filling of the orbitals, 3 runs (spin-polarised, light settings): from 49 s (30 atoms, 4 k-points) to 2.0 min (15 atoms, 2×2×2 k-mesh) on 4 vCPUs (Intel Xeon), summing to 4.5 min.", "r²SCAN+U single point, 11 runs: from 9 s (15 atoms, 3×3×3 k-mesh, light settings) to 31 s (30 atoms, 8 k-points, spin-polarised, light settings) on 4 vCPUs (Intel Xeon), summing to 3.6 min.", "r²SCAN+U single point, 2 runs (30 atoms, 16 k-points, spin-polarised, light settings): 11 to 16 s each on 16 vCPUs (Intel Xeon).", "r²SCAN+U relaxation (15 atoms, 3×3×3 k-mesh, spin-polarised, 5 steps): 24 s on 4 vCPUs (Intel Xeon).", "r²SCAN+U relaxation, 5 runs (spin-polarised): from 16 s (15 atoms, 3×3×3 k-mesh, 4 steps) to 83 s (30 atoms, 64 k-points, 2 steps) on 16 vCPUs (Intel Xeon), summing to 3.2 min.", "r²SCAN+U single point with band energies, 2 runs (30 atoms, 64 k-points, spin-polarised): 48 s (bands at 16 k-points) and 83 s (bands at 46 k-points) on 16 vCPUs (Intel Xeon).", "Together these used 2.3 vCPU-hours."]}}